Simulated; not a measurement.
{"formula": "Rb2XeF8", "space_group": "Imm2", "property": "refractive index and optical absorption", "method": {"name": "r²SCAN by independent particles, moved to HSE06's gap, without excitons, local fields, phonons or spin–orbit coupling", "program": "dft", "known_error": "In our tests on 54 crystals with direct gaps over 1.2 eV, it missed the refractive index measured below the gap by 3% on average, while Abbe numbers were about a quarter too high, and absorption near the edge was often only half the measured."}, "notes": ["If p, d or f levels of Xe form a band edge, spin–orbit coupling mixes them, which can brighten a weak or forbidden transition, though not one that parity forbids.", "The onsets rest on HSE06's gap, which is too narrow in such halides, and leave out excitons, which lower a real edge and so take back part of that error. In our tests on five, that gap lay from 1.5 eV under the measured edge of absorption to 0.3 above it.", "Coordinates of k are in the reciprocal axes of the conventional cell.", "The remaining notes are on the crystal's structure and ground state.", "The gap of a halide in r²SCAN is typically 25 to 35% too narrow, by our tests.", "With spin–orbit coupling a gap in r²SCAN is usually too narrow, so it needn't be nearer the real one than the gap without."], "caution": "Some of these results are doubtful; see the notes after them.", "structure": {"cell": {"a": 6.086, "b": 12.268, "c": 5.153}, "sites": [["Rb", "4d", 0, 0.3201, 0], ["Xe", "2a", 0, 0, 0.1249], ["F", "4c", 0.2725, 0, 0.3462], ["F", "4d", 0, 0.1434, 0.3381], ["F", "8e", 0.2036, 0.1013, 0.9203]], "relaxed_in": "r²SCAN", "starting_structure": "a guess, made by putting other elements into another crystal's structure, and relaxing or resizing it with learned potentials"}, "values": {"refractive_index_at_long_wavelengths": 1.68, "electronic_permittivity": 2.81, "refractive_index_at_589_nm": 1.72, "refractive_index_at_589_nm_by_polarisation": {"along a": 1.72, "along b": 1.74, "along c": 1.7}, "birefringence_at_long_wavelengths": 0.054, "birefringence_at_589_nm": 0.045, "abbe_number": 21, "onset_of_direct_absorption_at_1_per_μm_eV": 4.53, "onset_above_band_gap_eV": 0.12, "onset_of_direct_absorption_at_10_per_μm_eV": 4.53, "direct_absorption_at_589_nm_per_μm": 0, "efficiency_of_an_ideal_solar_cell_0.5_μm_thick_by_direct_absorption_percent": 0.0}, "ground_state": {"method": "r²SCAN", "program": "dft", "energy_above_hull_meV_per_atom": 0, "magnetic_order": "none"}, "notes_on_the_results": {"notes": ["Every transition is moved up by 0.84 eV, which makes the least direct gap 4.53 eV, as in HSE06. The band gap in HSE06 is 4.41 eV, and without phonons nothing is absorbed between the two.", "The transition across r²SCAN's least direct gap, at the zone-boundary point k = (0, 1, 0), is weak: its Kane energy 2|p|²/m is 0.80 eV, as a mean over polarisations (0.00 along a, 0.00 along b and 2.4 along c). The first transition at that point whose mean Kane energy is 1 eV or more lies 0.94 eV higher. But absorption is strong just above that gap, so the transition across the least direct gap doesn't describe the edge.", "The polarisations' onsets lie close together: their spread, from where one reaches 1 per μm to where all do, is 0.03 eV.", "Up to 12 eV, the mean ε₂, smoothed by 0.1 eV, has 5 peaks, of which the lowest in energy and the most prominent are 4.0 at 4.7 eV, 5.6 at 5.8 eV, 5.2 at 7.7 eV and 3.4 at 9.1 eV.", "Spin–orbit coupling, which is left out, narrows the least direct gap by 0.29 eV, and may move the onsets by as much."]}, "run_times": {"this_property": ["HSE06 single point with band energies (11 atoms, 32 k-points, bands at 5 k-points): 11 s on 16 vCPUs (AMD EPYC).", "r²SCAN single point with independent-particle optics (11 atoms, 96 k-points, 48-point k-mesh for the optics, 80 bands, k·p interpolation between the k-points): 23 s on 4 vCPUs (AMD EPYC).", "r²SCAN single point with independent-particle optics (11 atoms, 96 k-points, 1 k-point for the optics, 22 empty bands): 15 s on 4 vCPUs (AMD EPYC).", "Together these used 5.5 vCPU-minutes."]}}